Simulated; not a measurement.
{"formula": "TiIrPdAl", "space_group": "F-43m", "property": "optical response and colour of a metal", "method": {"name": "r²SCAN", "program": "dft", "known_error": "In our tests on 21 metals, its reflectance near 633 nm missed the measured one by 4 percentage points in the median, but by 19 to 28 in copper, TiN and AuAl₂, and in an earlier test by 38 in VN."}, "notes": ["The spectrum is that of independent particles, without local fields or spin–orbit coupling. The free electrons' damping isn't calculated, but taken as 0.1 eV. The transitions between bands are smeared by 0.1 eV, and their lifetimes, which would smooth peaks and dips, are left out.", "A reflectance is a flat surface's at normal incidence, and the colour is that of its mirror reflection in daylight. They and ε are means over polarisations. The film is free-standing and has that mean ε, and the sunlight is AM1.5G. The sphere is far smaller than the wavelength, and a value for a range is a mean over photon energy. The dip is the lowest clear local minimum from 390 to 750 nm, and its place is only rough.", "The lowest plasmon is taken as the first energy at which ε₁ rises through zero with an ε₂ under 2, or under 5 if that zero is sharp. The strongest peak of energy loss can lie far higher. Over 8 eV ε₁ often grazes zero, so the plasmon can be many eV wide, and another zero could have counted. Its energy hasn't been tested against measurement."], "values": {"unscreened_plasma_energy_of_free_electrons_eV": 4.32, "lowest_plasmon_eV": 17.84, "interband_onset_eV": null, "reflectance_percent": {"450 nm": 39, "550 nm": 43, "633 nm": 38, "650 nm": 39}, "permittivity_at_633_nm": {"ε1": 6.6, "ε2": 11}, "dip_in_reflectance": {"wavelength_nm": 630, "reflectance_percent": 38}, "interband_ε2": {"0.5 eV": 58, "0.75 eV": 52, "1 eV": 21, "1.25 eV": 14, "1.5 eV": 15, "2 eV": 11, "3 eV": 15, "5 eV": 9.2}, "colour_CIELAB": {"L*": 71, "a*": -3, "b*": 1, "C*": 3}, "sunlight_absorbed_by_an_opaque_piece_percent": 49, "daylight_through_a_10_nm_film_percent": 31, "absorption_of_a_small_sphere_in_water_um2_per_um3": {"400 to 700 nm": 12, "700 to 1350 nm": 8.2}, "mean_interband_ε2_from_800_to_2500_nm": 30}, "structure": {"cell": {"a": 6.158}, "sites": [["Ti", "4a", 0, 0, 0], ["Ir", "4c", 0.25, 0.25, 0.25], ["Pd", "4d", 0.75, 0.75, 0.75], ["Al", "4b", 0.5, 0.5, 0.5]], "relaxed_in": "r²SCAN", "starting_structure": "a calculated one from the Alexandria database"}, "ground_state": {"method": "r²SCAN", "program": "dft", "energy_above_hull_meV_per_atom": 37, "magnetic_order": "none"}, "notes_on_the_results": {"notes": ["The mean ε₁ first rises through zero at 1.27 eV, but with an ε₂ of 16 that is too damped to count as a plasmon. The lowest zero that is sharp, or has little loss, is the plasmon at 17.84 eV.", "Up to 8 eV, the mean ε₂ of the transitions between bands has local peaks of 57 at 0.5 eV and 21 at 4.0 eV. It is already over 1 at 0.3 eV, the lowest energy that is looked at, so no onset is given. A clear window, in which it stays under 1 just above the plasmon, is looked for only where the plasmon lies under 5 eV.", "Between 0.5 and 5 eV, a small sphere of it in water absorbs with its most prominent peak at 2.68 eV, where its cross-section for each volume is 15 μm² per μm³ and ε is 5.8 + 13i. By 5 eV that cross-section has risen further, to 58. The sphere's plasmon needs ε₁ near −3.5 and a small ε₂."]}, "run_times": {"this_property": ["r²SCAN single point with independent-particle optics (4 atoms, 1,024 k-points, 60 bands, k·p interpolation between the k-points): 33 s on 4 vCPUs (Intel Xeon)."]}}